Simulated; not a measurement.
{"formula": "Pd8AuSn6", "space_group": "R-3", "property": "orbital make-up of the electronic states", "method": {"name": "r²SCAN, with Löwdin's projections of the states", "program": "our DFT code", "known_error": "In our tests on 61 crystals, our DFT code and VASP agreed within 0.05 eV on a centre and 1 point on a share nine times in ten, but another choice of orbitals often changes a share by 10 to 60% of itself, and typically moves a centre by 0.1 eV, or by 0.3 for an early metal's d and 0.7 for a metal's p."}, "notes": ["Our DFT code projects the states on free atoms' orbitals, made orthogonal by Löwdin's method, and our own script averages over energy, so counts and shares are approximate.", "A shell's centre is the mean energy of the middle 80% of its filled states, over all its element's atoms, and its marks are the means around their 10% and 90% points. Its count includes its share of the bonds, so a formally empty shell has one too.", "Energies are from the Fermi level, and states are counted down to −12 eV, or −17 for Sn 5s and Sn 5p. A shell may have gaps between its marks, so its centre is a mean and needn't be a level. Weight in a distant band can pull a mark far out, and the centre too.", "Densities of states are of both spins, and are converged to about 5%, except beside narrow peaks and in dips. Those at the Fermi level are averaged over about 0.1 eV, so beside a steep edge they take in its tail.", "The rest of the states lies in shells that aren't named, such as most elements' outer s, or in no orbital, as between the atoms. Most metals' empty p shells aren't projected on, so their neighbours' counts and shares take in part of that weight.", "These states are calculated without spin–orbit coupling, which would split Au 5d and Sn 5p."], "values": {"filled_shells": {"Pd 4d": {"electrons_per_atom": 9.4, "centre_eV": -3.18, "lower_mark_eV": -5.0, "upper_mark_eV": -1.6}, "Au 5d": {"electrons_per_atom": 9.7, "centre_eV": -4.38, "lower_mark_eV": -5.7, "upper_mark_eV": -2.4}, "Sn 5s": {"electrons_per_atom": 1.4, "centre_eV": -7.65, "lower_mark_eV": -9.6, "upper_mark_eV": -1.9}, "Sn 5p": {"electrons_per_atom": 2.5, "centre_eV": -3.47, "lower_mark_eV": -6.5, "upper_mark_eV": -0.6}}, "states_at_the_fermi_level_per_eV_per_atom": 0.37, "mean_states_per_eV_per_atom_in_ranges_from_the_fermi_level": {"−1.5 to 0 eV": 0.5, "−0.3 to 0 eV": 0.4, "0 to 0.3 eV": 0.35, "0 to 1.5 eV": 0.32}, "shares_at_the_fermi_level_percent": {"Sn 5p": 43, "Pd 4d": 33, "Sn 5s": 11, "Au 5d": 2, "the rest": 11}, "states_at_the_fermi_level_per_eV_per_atom_of_its_element": {"Pd 4d": 0.23, "Au 5d": 0.1, "Sn 5s": 0.099, "Sn 5p": 0.4}}, "structure": {"cell": {"a": 7.81, "c": 16.454}, "sites": [["Pd", "6c", 0, 0, 0.3239], ["Pd", "18f", 0.0026, 0.3482, 0.7308], ["Au", "3a", 0, 0, 0], ["Sn", "18f", 0.0081, 0.3217, 0.2294]], "relaxed_in": "r²SCAN", "starting_structure": "a calculated one from the Alexandria database"}, "ground_state": {"method": "r²SCAN", "program": "our DFT code", "energy_above_hull_meV_per_atom": 75, "magnetic_order": "none"}, "notes_on_the_results": {"notes": ["Within 1.5 eV of the Fermi level the density of states, per eV and atom and averaged over about 0.1 eV, is highest (0.63) at the lower end of that range. Within 1.5 eV of the Fermi level it is lowest (0.26) at +0.45 eV."]}, "run_times": {"this_property": ["Our DFT code, r²SCAN single point with density of states (15 atoms, 6×6×6 k-mesh, 11×11×11 k-mesh for the density of states): 1.8 min on 16 vCPUs (Intel Xeon)."]}}